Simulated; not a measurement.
{"formula": "Ag5SF5", "space_group": "C2/m", "property": "Bader charges", "method": {"name": "r²SCAN, with Bader's analysis of the density", "program": "our DFT code", "known_error": "In our tests on over 100 crystals, our DFT code's and VASP's mean charges of an element differed by 0.01 e in the median, and by about 0.3 e at most, in perchlorates, where our DFT code's match a calculation with all the electrons."}, "notes": ["Sites are numbered by element in the order of the structure's list, and are given only where an element's atoms differ by 0.05 e or more.", "A Bader charge is not an oxidation state: in a salt it's usually smaller, and in an alloy it also counts how the atoms share the space.", "Our own script averages the atoms' charges, and gives any maximum of the density on a bond between two like atoms of a non-metal or metalloid to those atoms.", "Electrons between the atoms, as in an electride, count as an atom's unless the density has a maximum there."], "structure": {"cell": {"a": 10.863, "b": 4.87, "c": 7.015, "beta": 107.76}, "sites": [["Ag", "2a", 0, 0, 0], ["Ag", "4i", 0.3425, 0, 0.6693], ["Ag", "4i", 0.3436, 0, 0.1801], ["S", "2b", 0, 0.5, 0], ["F", "2d", 0, 0.5, 0.5], ["F", "4i", 0.1851, 0, 0.8506], ["F", "4i", 0.2055, 0, 0.3568]], "relaxed_in": "r²SCAN", "starting_structure": "a calculated one from the Alexandria database"}, "values": {"mean_charges_e": {"Ag": 0.83, "S": -0.49, "F": -0.73}, "charges_of_unlike_sites_e": {"Ag1": 0.66, "Ag2": 0.86, "Ag3": 0.88}, "mean_basin_volumes_Å3": {"Ag": 17.3, "S": 17.2, "F": 13.8}}, "ground_state": {"method": "r²SCAN", "program": "our DFT code", "energy_above_hull_meV_per_atom": 57, "magnetic_order": "none"}, "notes_on_the_results": {"notes": ["The basins leave out 2% of the cell, where the density is under 0.001 electrons per bohr³."]}, "run_times": {"this_property": ["Our DFT code, r²SCAN single point with Bader charges (11 atoms, 480 k-points): 13 s on 16 vCPUs (AMD EPYC)."]}}